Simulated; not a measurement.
{"formula": "Tl2BaCr2O8", "space_group": "R-3m", "property": "elastic stiffness", "method": {"name": "r²SCAN, from the stresses under strains of about 1% with the atoms relaxed, at 0 K", "program": "dft", "known_error": "In our tests of r²SCAN on semiconductors and insulators without moments, the bulk modulus was typically 6% from the measured one (167 crystals), and the shear modulus 4%, mostly too high (57)."}, "notes": ["The constants are the independent ones, in Voigt's notation, with x along a and y in the plane of a and b.", "The first three moduli are a polycrystal's, as Hill's means of Reuss's and Voigt's bounds, and they give the sound speeds and the Debye temperature. The hydrostatic bulk modulus is a single crystal's, in the limit of zero pressure. The minimum conductivity is Cahill's estimate of what vibrations alone would carry in the same solid fully disordered, at high temperature, and isn't the crystal's.", "An elastically stable crystal can still have unstable vibrations.", "The values leave out spin–orbit coupling.", "The remaining notes are on the crystal's structure and ground state.", "In a chromate or an alkali metal's vanadate, the gap in r²SCAN can be too wide, as four were by 15 to 23% in our tests."], "structure": {"cell": {"a": 5.758, "c": 22.205}, "sites": [["Tl", "6c", 0, 0, 0.2007], ["Ba", "3a", 0, 0, 0], ["Cr", "6c", 0, 0, 0.403], ["O", "6c", 0, 0, 0.3293], ["O", "18h", 0.1556, 0.8444, 0.5724]], "relaxed_in": "r²SCAN", "starting_structure": "a calculated one from the Materials Cloud three-dimensional crystals database, as copied in the data set Massive Atomic Diversity"}, "values": {"bulk_modulus_GPa": 43.1, "shear_modulus_GPa": 11.2, "young_modulus_GPa": 31.0, "poisson_ratio": 0.38, "elastically_stable": true, "elastic_constants_GPa": {"C11": 54.8, "C12": 42.5, "C13": 31.5, "C33": 66.8, "C44": 16.4, "C14": 0.7}, "density_g_per_cm3": 6.08, "hydrostatic_bulk_modulus_GPa": 43.1, "bulk_modulus_bounds_GPa": [43.1, 43.1], "shear_modulus_bounds_GPa": [9.9, 12.5], "universal_anisotropy_index": 1.3, "bulk_over_shear_modulus": 3.84, "young_moduli_along_x_y_z_GPa": [20.7, 20.7, 46.4], "linear_compressibilities_along_x_y_z_per_TPa": [7.82, 7.82, 7.6], "longitudinal_sound_speed_km_per_s": 3.09, "transverse_sound_speed_km_per_s": 1.36, "mean_sound_speed_km_per_s": 1.53, "debye_temperature_K": 180, "minimum_lattice_thermal_conductivity_W_per_m_K": 0.5}, "ground_state": {"method": "r²SCAN", "program": "dft", "energy_above_hull_meV_per_atom": 0, "magnetic_order": "none"}, "run_times": {"this_property": ["r²SCAN relaxation in a fixed cell for the elastic constants, 4 runs (13 atoms, 108 k-points): from 12 s to 15 s (both of those: 5 steps) on 16 vCPUs (AMD EPYC), summing to 51 s.", "r²SCAN relaxation in a fixed cell for the elastic constants (13 atoms, 108 k-points, 1 step): 14 s on 4 vCPUs (Intel Xeon).", "Together these used 15 vCPU-minutes."]}}